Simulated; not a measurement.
{"formula": "KZnScTe3", "space_group": "Cmcm", "property": "electric field gradients and quadrupole couplings", "method": {"name": "r²SCAN+rVV10", "program": "dft", "known_error": "In our tests on 74 crystals, 83 quadrupole couplings of various elements lay typically 10% from the measured ones, and within 25% four times in five, though small ones can be far off."}, "notes": ["The gradients are for atoms at rest. Vzz is the tensor's principal value of largest size. A coupling is the size of eQVzz/h, for the isotope's tabulated quadrupole moment Q (Stone, IAEA, INDC(NDS)-0833, 2021). A site's number counts its element's sites in the structure's order.", "Spin–orbit coupling is left out, which can move the gradients at and beside Te. In our tests it moved some heavy elements' by next to nothing, and Bi's in Bi₂Se₃ by over half.", "The remaining notes are on the crystal's structure and ground state.", "The gap in r²SCAN+rVV10 is typically 20 to 30% too narrow, by our tests.", "With spin–orbit coupling a gap in r²SCAN+rVV10 is usually too narrow, so it needn't be nearer the real one than the gap without."], "caution": "Some of these results are doubtful; see the notes after them.", "structure": {"cell": {"a": 4.23, "b": 15.397, "c": 11.19}, "sites": [["K", "4c", 0, 0.2468, 0.25], ["Zn", "4c", 0, 0.5366, 0.25], ["Sc", "4a", 0, 0, 0], ["Te", "4c", 0, 0.9303, 0.25], ["Te", "8f", 0, 0.3724, 0.5527]], "relaxed_in": "r²SCAN+rVV10", "starting_structure": "a calculated one, made by putting other elements into a structure from the Materials Project or the Crystallography Open Database and relaxing it with the learned potential PET-OMat"}, "values": {"sites": {"K": {"Vzz_1e21_V_per_m2": 0.01, "asymmetry": 0.01, "isotope": "39K", "quadrupole_coupling_size_MHz": 0.014, "highest_NQR_line_MHz": 0.007}, "Zn": {"Vzz_1e21_V_per_m2": -1.91, "asymmetry": 0.94, "isotope": "67Zn", "quadrupole_coupling_size_MHz": 5.65, "highest_NQR_line_MHz": 1.51}, "Sc": {"Vzz_1e21_V_per_m2": 2.1, "asymmetry": 0.26, "Vzz_axis": "at 83° to its shortest bond (to Te)", "isotope": "45Sc", "quadrupole_coupling_size_MHz": 11.2, "highest_NQR_line_MHz": 2.38}, "Te1": {"Vzz_1e21_V_per_m2": 9.7, "asymmetry": 0.37}, "Te2": {"Vzz_1e21_V_per_m2": 18.3, "asymmetry": 0.21}}}, "ground_state": {"method": "r²SCAN+rVV10", "program": "dft", "energy_above_hull_meV_per_atom": 7, "magnetic_order": "none"}, "notes_on_the_results": {"notes": ["Where the asymmetry is near 1, Vzz's sign and axis say little."]}, "run_times": {"this_property": ["r²SCAN+rVV10 single point with electric field gradients (12 atoms, 120 k-points): 39 s on 4 vCPUs (Intel Xeon)."]}}